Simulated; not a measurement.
{"material": "amorphous C₈₀Si₂₀ at 2.629 g/cm³", "nominal_atomic_percent": {"C": 80.0, "Si": 20.0}, "how_its_cells_were_made": "Learned potentials (NEPs) cooled 6 melts of about 100 atoms (starting temperature 4300 to 4700 K) at 37 to 160 K/ps, at the stated density. Of several coolings of each, the amorphous one of lowest energy was annealed by the learned potential PET-MAD. The amorphous ones were 5 from NEP89. VASP, in r²SCAN+rVV10 without spin, then relaxed each glass's atoms at 0 K. Springs hindered gas molecules from forming while it was hot. The density is an input. So fast a quench leaves far more dangling bonds than a real film has, and the composition may really crystallise or unmix.", "remarks": ["Some of these results are doubtful; see the notes after them."], "cells": 5, "density": {"method": "It's an input.", "g_per_cm3": 2.63}, "pressure": {"method": "The static pressure at that density, in r²SCAN+rVV10 by our DFT code.", "known_error": "It was within 1.5 GPa of VASP's in 19 films. It depends on the quench, and isn't a prediction of a deposited film's stress.", "gpa": 2.0}, "thermal_conductivity": {"method": "Calculated by the harmonic theory of Allen and Feldman, in r²SCAN+rVV10 without spin, by our plane-wave PAW DFT code. That relaxed each cell's atoms again at its volume, to 0.003 eV/Å, and found its force constants by perturbation theory, at 500 eV and the k-point (¼, ¼, ¼). They were interpolated to 4×4×4 wavevectors. The long-ranged forces of the Born charges are left out in every cell, where the filled and empty levels at that k-point, which may be a defect's, lie within 0.5 eV, and the levels there are smeared by 0.05 eV. A mode's diffusivity sums its couplings to the others by the heat flux, and we gave that sum's delta function a Gaussian's standard deviation of 2.2 to 2.3 meV, which is four spacings of the lower half of the modes. The modes have Bose–Einstein statistics, and the structure is frozen at every temperature. Anharmonicity, the long free paths of sound waves, any electrons' heat and a film's interfaces are left out.", "known_error": "It failed its check, and can read far too low. For 17 films of silicon nitride, silicon and carbon at room temperature, it gave a median 0.7 of the measured value, and 0.4 to 1.0 for eight in ten. It told them apart no better than one constant does. Hydrogenated silicon came out at a third of the measured value, and a bulk diamond-like carbon at under a tenth. Three carbon films read 0.8 to 1.5 at room temperature, and 0.4 to 0.9 at 100 K.", "numerical_tests": "In tests on ten networks' cells, more k-points moved the value at 300 K by 1% or less, and the Born charges' forces by up to 3%. Twice the atoms raised silicon's by 11%. VASP's force constants, with our own sum, agreed within about 1% in one cell.", "cautions": ["Some of these results are doubtful; see the notes after them."], "at_300_k_w_per_m_k": 1.33, "its_standard_error_over_the_cells": 0.03, "by_cell_at_300_k_w_per_m_k": {"1": 1.3, "2": 1.38, "3": 1.25, "4": 1.29, "5": 1.44}, "thermal_diffusivity_at_300_k_mm2_per_s": 0.679, "by_temperature_w_per_m_k": {"100 K": 0.438, "150 K": 0.738, "200 K": 0.986, "250 K": 1.18, "300 K": 1.33, "400 K": 1.53, "500 K": 1.66, "600 K": 1.74}, "notes_on_the_results": {"cautions": ["In every cell, halving or doubling the Gaussian changes the value at 100 K by 10 to 22%."]}}, "minimum_thermal_conductivity": {"method": "Cahill and Pohl's formula, for comparison, with the speeds of sound from Voigt's averages of VASP's r²SCAN+rVV10 elastic constants. For those a learned potential proposed how the ions follow a strain.", "known_error": "For 17 films, the value at 300 K was a median 0.75 of the measured one, and 0.55 to 1.5 for eight in ten. It told them apart no better than one constant does.", "longitudinal_and_transverse_speeds_km_per_s": [11.2, 6.51], "at_300_k_w_per_m_k": 1.7, "at_high_temperature_w_per_m_k": 3.0}, "thermodynamics": {"method": "Our harmonic sums over the same r²SCAN+rVV10 modes of our DFT code, at constant volume.", "known_error": "They weren't checked against measurements. They leave out anharmonicity, expansion, the glass transition and the configurational entropy.", "heat_capacity_j_per_g_k": {"100 K": 0.151, "150 K": 0.306, "200 K": 0.464, "250 K": 0.613, "300 K": 0.746, "400 K": 0.963, "500 K": 1.12, "600 K": 1.24}, "vibrational_entropy_at_300_k_j_per_k_and_mole_of_atoms": 7.75, "zero_point_energy_mev_per_atom": 138.0}, "vibrations": {"method": "Our sums over the same harmonic r²SCAN+rVV10 modes and Allen–Feldman diffusivities of our DFT code, with the cells pooled. A participation ratio is 1 where all atoms share a mode's energy equally.", "known_error": "They weren't checked against measurements. In four cells of various glasses, VASP's wavenumbers agreed within about 5 cm⁻¹ (root mean square). So small a cell describes the lowest band poorly, and overstates a localised mode's participation ratio.", "columns": ["per cent of the modes", "their mean diffusivity in mm²/s", "per cent of the conductivity at 300 K", "their mean participation ratio at Γ"], "by_wavenumber_per_cm": {"0 to 100": [0.7, 3.015, 6.6, 0.1], "100 to 200": [4.5, 1.201, 16.6, 0.31], "200 to 300": [8.1, 0.917, 21.3, 0.34], "300 to 400": [9.8, 0.774, 19.5, 0.36], "400 to 500": [9.7, 0.638, 13.8, 0.41], "500 to 600": [8.9, 0.54, 9.0, 0.45], "600 to 700": [9.4, 0.421, 6.1, 0.44], "700 to 800": [9.3, 0.297, 3.4, 0.38], "800 to 900": [7.1, 0.265, 1.8, 0.28], "900 to 1000": [5.9, 0.231, 1.0, 0.23], "1000 to 1100": [5.2, 0.164, 0.5, 0.22], "1100 to 1200": [4.8, 0.144, 0.3, 0.2], "1200 to 1300": [4.4, 0.076, 0.1, 0.15], "1300 to 1400": [4.6, 0.07, 0.1, 0.15], "1400 to 1500": [4.1, 0.046, 0.0, 0.11], "1500 to 1600": [2.7, 0.023, 0.0, 0.07], "1600 to 1700": [0.6, 0.009, 0.0, 0.04], "1800 to 1900": [0.1, 0.0, 0.0, 0.02]}}, "notes_on_the_results": {"remarks": ["1 of the 6 melts ended with crystallites or stacked layers, and is left out."]}, "run_times": ["r²SCAN+rVV10 relaxation, perturbation theory and Allen–Feldman sums in our DFT code, 5 runs (100 atoms): 348 to 426 s each on 16 vCPUs (AMD EPYC)."]}